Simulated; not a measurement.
{"formula": "Mg3WPd12", "space_group": "P4/mmm", "property": "Bader charges", "method": {"name": "r²SCAN, with Bader's analysis of the density", "program": "our DFT code", "known_error": "In our tests on over 100 crystals, our DFT code's and VASP's mean charges of an element differed by 0.01 e in the median, and by about 0.3 e at most, in perchlorates, where our DFT code's match a calculation with all the electrons."}, "notes": ["Sites are numbered by element in the order of the structure's list, and are given only where an element's atoms differ by 0.05 e or more.", "A Bader charge is not an oxidation state: in a salt it's usually smaller, and in an alloy it also counts how the atoms share the space.", "Our own script averages the atoms' charges, and gives any maximum of the density on a bond between two like atoms of a non-metal or metalloid to those atoms.", "Electrons between the atoms, as in an electride, count as an atom's unless the density has a maximum there.", "The values leave out spin–orbit coupling."], "structure": {"cell": {"a": 3.907, "c": 15.837}, "sites": [["Mg", "1a", 0, 0, 0], ["Mg", "2g", 0, 0, 0.2484], ["W", "1b", 0, 0, 0.5], ["Pd", "1c", 0.5, 0.5, 0], ["Pd", "1d", 0.5, 0.5, 0.5], ["Pd", "2h", 0.5, 0.5, 0.2539], ["Pd", "4i", 0, 0.5, 0.1258], ["Pd", "4i", 0, 0.5, 0.3816]], "relaxed_in": "r²SCAN", "starting_structure": "a calculated one from the Alexandria database"}, "values": {"mean_charges_e": {"Mg": 1.61, "W": 1.18, "Pd": -0.5}, "charges_of_unlike_sites_e": {"Pd1": -0.57, "Pd2": -0.31, "Pd3": -0.61, "Pd4": -0.55, "Pd5": -0.43}, "mean_basin_volumes_Å3": {"Mg": 5.4, "W": 13.7, "Pd": 17.7}}, "ground_state": {"method": "r²SCAN", "program": "our DFT code", "energy_above_hull_meV_per_atom": 15, "magnetic_order": "none"}, "run_times": {"this_property": ["Our DFT code, r²SCAN single point with Bader charges (16 atoms, 864 k-points): 20 s on 16 vCPUs (AMD EPYC)."]}}